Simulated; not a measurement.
{"formula": "Mn3P", "space_group": "Cmcm", "property": "magnetic moments under pressure", "method": {"name": "r²SCAN, from cells of slightly less and more volume with the shape and atoms relaxed, at 0 K", "program": "dft", "known_error": "In our tests of r²SCAN on three strongly magnetic metals, the net moment's fall with pressure was within 12% of the measured one in two of them, but three times too small in YFe₂, and in 29 crystals whose d ln m/d ln V was 1 or more, another meta-GGA found no magnetic order in half, and typically differed by a factor of two in the rest."}, "notes": ["r²SCAN can give V, Cr or Mn moments that are too large, or that the real metal lacks, and may then make it far too soft. In one test, on ten metals in which a third or more of the atoms were of those elements and had at least 1 μB, three bulk moduli were 24 to 43% below the measured ones, and the rest within 18%.", "The remaining notes are on the crystal's structure and ground state.", "r²SCAN can give a metal moments that are too large, or that the real one lacks, and can choose the wrong order.", "r²SCAN's large moments on Mn made several metals' volumes over 5% too large in our tests."], "structure": {"cell": {"a": 3.616, "b": 15.778, "c": 3.618}, "sites": [["Mn", "4c", 0, 0.0582, 0.25], ["Mn", "4c", 0, 0.4424, 0.25], ["Mn", "4c", 0, 0.692, 0.25], ["P", "4c", 0, 0.8422, 0.25]], "relaxed_in": "r²SCAN", "starting_structure": "a guess, made by putting other elements into another crystal's structure, and relaxing or resizing it with learned potentials"}, "values": {"log_moment_slope_with_log_volume": 1.22, "hydrostatic_bulk_modulus_GPa": 101}, "ground_state": {"method": "r²SCAN", "program": "dft", "energy_above_hull_meV_per_atom": 2, "magnetic_order": "antiferromagnetic"}, "notes_on_the_results": {"notes": ["With 2% less and more volume (steps of 0.02 in ln V), and the shape and atoms relaxed, in the same magnetic order, the pressure changes by +2.13 and −1.89 GPa, which is a bulk modulus of 101 GPa. Each 1% of volume changes a by 0.31%, b by 0.38% and c by 0.31%.", "The integral of the spin density's size, which is 2.37 μB per atom, changes by −2.44% when squeezed and by +2.46% when stretched, so d ln m/d ln V is 1.22."]}, "run_times": {"this_property": ["r²SCAN relaxation in a fixed cell, 6 runs (8 atoms, 1,080 k-points, spin-polarised): from 40 s to 72 s (both of those: 2 steps) on 16 vCPUs (Intel Xeon), summing to 6.1 min."]}}